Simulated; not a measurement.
{"formula": "Ni8GaSi2", "space_group": "C2/m", "property": "Bader charges", "method": {"name": "r²SCAN, with Bader's analysis of the density", "program": "our DFT code", "known_error": "In our tests on over 100 crystals, our DFT code's and VASP's mean charges of an element differed by 0.01 e in the median, and by about 0.3 e at most, in perchlorates, where our DFT code's match a calculation with all the electrons."}, "notes": ["Sites are numbered by element in the order of the structure's list, and are given only where an element's atoms differ by 0.05 e or more.", "A Bader charge is not an oxidation state: in a salt it's usually smaller, and in an alloy it also counts how the atoms share the space.", "Our own script averages the atoms' charges, and gives any maximum of the density on a bond between two like atoms of a non-metal or metalloid to those atoms.", "Electrons between the atoms, as in an electride, count as an atom's unless the density has a maximum there."], "structure": {"cell": {"a": 12.409, "b": 3.615, "c": 5.645, "beta": 109.72}, "sites": [["Ni", "4i", 0.1005, 0, 0.4679], ["Ni", "4i", 0.1773, 0, 0.9258], ["Ni", "4i", 0.3406, 0, 0.7706], ["Ni", "4i", 0.4627, 0, 0.2697], ["Ga", "2a", 0, 0, 0], ["Si", "4i", 0.2895, 0, 0.333]], "relaxed_in": "r²SCAN", "starting_structure": "a calculated one from the Alexandria database"}, "values": {"mean_charges_e": {"Ni": -0.19, "Ga": 0.39, "Si": 0.58}, "charges_of_unlike_sites_e": {"Ni1": -0.17, "Ni2": -0.21, "Ni3": -0.24, "Ni4": -0.15}, "mean_basin_volumes_Å3": {"Ni": 10.9, "Ga": 11.5, "Si": 10.1}}, "ground_state": {"method": "r²SCAN", "program": "our DFT code", "energy_above_hull_meV_per_atom": 58, "magnetic_order": "none"}, "run_times": {"this_property": ["Our DFT code, r²SCAN single point with Bader charges (11 atoms, 972 k-points): 37 s on 16 vCPUs (AMD EPYC)."]}}